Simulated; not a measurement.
{"formula": "Na4PuO4(OH)3·2H2O", "space_group": "P-1", "property": "core-level binding energy in X-ray photoemission", "of": {"line": "O 1s"}, "method": {"name": "HSE06 without the valence electrons' spin–orbit coupling, with a core electron taken out of one atom in a supercell of 84 atoms, and the valence electrons relaxed (ΔSCF)", "program": "dft", "known_error": "In our tests without moments, this calculation in HSE06 missed 25 measured lines of B to Ti by 0.45 eV on average, mostly on the low side."}, "notes": ["The spins were started in the crystal's ferromagnetic order.", "Counted from the valence band's top, an energy tells as much of that top as of the atom's charge, and a spectrum that is counted from the Fermi level would lie higher.", "The sites of O are numbered as the structure lists them, and a value without a site is the mean over its atoms.", "The energies are the calculation's own, with no measured line to set their scale. In the supercell, the DFT code's search for a lower state of the electrons was off. Satellites, vibrations and surfaces are left out.", "The remaining notes are on the crystal's structure and ground state.", "A partly filled 5f shell has several states in r²SCAN, and a calculation can end in one that is up to 0.1 eV per atom above the lowest, with another gap and another ranking of the magnetic orders.", "r²SCAN puts the filled 5f levels of plutonium too high and the empty ones too low, so the real gap may be much wider than r²SCAN's, as it was by 1.5 to 2 eV in our tests of three dioxides.", "With spin–orbit coupling a gap in r²SCAN is usually too narrow, so it needn't be nearer the real one than the gap without.", "r²SCAN can choose the wrong magnetic order, or give one to a crystal that really has none."], "caution": "The crystal's structure or ground state is in some doubt; see the notes after the results.", "values": {"binding_energy_from_the_valence_band_top_eV": 527.55, "binding_energy_from_the_valence_band_top_by_site_eV": {"O1": 527.27, "O2": 526.94, "O3": 527.14, "O4": 527.03, "O5": 528.9, "O6": 527.73, "O7": 528.88, "O8": 526.99, "O9": 527.12}, "counted_from": "the valence band's top"}, "structure": {"cell": {"a": 5.902, "b": 8.029, "c": 10.823, "alpha": 104.33, "beta": 101.17, "gamma": 106.42}, "sites": [["Na", "2i", 0.0241, 0.2193, 0.0931], ["Na", "2i", 0.1146, 0.3518, 0.4249], ["Na", "2i", 0.2895, 0.0329, 0.584], ["Na", "2i", 0.4465, 0.1591, 0.9243], ["Pu", "2i", 0.1351, 0.9144, 0.2485], ["O", "2i", 0.017, 0.1979, 0.5964], ["O", "2i", 0.0788, 0.9477, 0.7471], ["O", "2i", 0.1081, 0.2722, 0.8958], ["O", "2i", 0.2504, 0.5801, 0.637], ["O", "2i", 0.2566, 0.6327, 0.8836], ["O", "2i", 0.2912, 0.0362, 0.0932], ["O", "2i", 0.3161, 0.4506, 0.2789], ["O", "2i", 0.3515, 0.7812, 0.2411], ["O", "2i", 0.3771, 0.1038, 0.3916], ["H", "2i", 0.0873, 0.3304, 0.6312], ["H", "2i", 0.206, 0.5101, 0.8914], ["H", "2i", 0.2534, 0.6135, 0.7864], ["H", "2i", 0.3511, 0.687, 0.6217], ["H", "2i", 0.327, 0.5688, 0.2665], ["H", "2i", 0.4272, 0.147, 0.1471], ["H", "2i", 0.4895, 0.4545, 0.3096]], "relaxed_in": "r²SCAN", "starting_structure": "a measured one from the Crystallography Open Database"}, "ground_state": {"method": "r²SCAN", "program": "dft", "energy_above_hull_meV_per_atom": 0, "magnetic_order": "ferromagnetic", "kind_of_order_is_decided_in_this_method": false}, "notes_on_the_results": {"notes": ["The same calculation in plain r²SCAN gives a mean of 529.12 eV. Part of that difference is the core's own, and alike in all of the element's crystals.", "The hole leaves the supercell charged. The DFT code adds 0.79 eV for its periodic images, with the electrons' permittivity of 2.6 to 2.7 that it gives in PBEsol+U.", "The remaining notes are on the crystal's structure and ground state.", "The ground state's moments on plutonium are the spins alone, without the orbital moments that spin–orbit coupling brings. The real moments on plutonium, and their order, may be quite different, or they may vanish.", "The magnetic order is undecided, since the lowest states are too close to rank with confidence."]}, "run_times": {"this_property": ["HSE06 single point (42 atoms, 8 k-points, spin-polarised): 7.2 min on 16 vCPUs (AMD EPYC).", "PBEsol+U DFPT permittivity and Born charges with their ground state (42 atoms, 48 k-points, 192-point k-mesh for the field's response in a reduced basis, spin-polarised): 11 min on 32 vCPUs (Intel Xeon).", "pydefect, image-charge correction: 2 s on 4 vCPUs (AMD EPYC).", "HSE06 ΔSCF core-level binding energy from a ground state and a core-hole run, 9 runs (84 atoms, 4 k-points, spin-polarised): 42 min to 1.8 h each on 16 vCPUs, summing to 11 h.", "r²SCAN single point (42 atoms, 8 k-points, spin-polarised): 21 s on 16 vCPUs (AMD EPYC).", "r²SCAN ΔSCF core-level binding energy from a ground state and a core-hole run, 9 runs (84 atoms, 4 k-points, spin-polarised): 2.2 to 4.5 min each on 16 vCPUs, summing to 29 min.", "Together these used 198 vCPU-hours."]}}